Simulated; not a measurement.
{"formula": "SnS", "space_group": "Cmcm", "property": "point defect", "of": {"defect": "interstitial H"}, "method": {"name": "HSE06 supercell at one k-point, with the atoms held where r²SCAN+rVV10 left them after a search in PBEsol, and corrected for its size", "program": "VASP 6.6.1, with our DFT code for the band gap and the permittivities, and pydefect 0.10.1 for the correction", "known_error": "Hydrogen's levels were 0.09 eV from measured ones on average in eight semiconductors."}, "notes": ["Only the nearest neighbours are listed, so longer bonds may be left out.", "A shallow level's depth isn't the hybrid's own, since the model takes its mass and permittivity from the study in r²SCAN.", "The remaining notes are on the crystal's structure and ground state.", "A real form can lie above another if it is made at high pressure or temperature. DFT can also misrank two forms, as r²SCAN puts rutile above anatase, and hcp Co above bcc."], "caution": "Some of these results are doubtful; see the notes after them.", "values": {"host_band_gap_eV": 0.57, "stable_charges": [1, 0], "transition_levels": [{"charges": "+1/0", "above_valence_band_eV": 0.57, "below_conduction_band_eV": 0.0, "kind": "shallow donor"}]}, "structure": {"cell": {"a": 4.062, "b": 11.565, "c": 4.063}, "sites": [["Sn", "4c", 0, 0.1251, 0.25], ["S", "4c", 0, 0.3476, 0.25]], "relaxed_in": "r²SCAN+rVV10", "starting_structure": "a measured one from the Crystallography Open Database"}, "ground_state": {"method": "r²SCAN+rVV10", "program": "our DFT code", "energy_above_hull_meV_per_atom": 23, "magnetic_order": "none"}, "notes_on_the_results": {"notes": ["By its imaginary polar vibration the perfect crystal would distort at 0 K, and these numbers are for the undistorted form.", "Charges from +1 to −1 were calculated, in a supercell of 48 atoms whose images lie 11.6 Å apart. There, at one mean-value k-point, away from Γ, VASP relaxed twelve defect structures with PBEsol, and then, with r²SCAN+rVV10, the best at each charge that the defect held. A relaxation stops, often at its first step in the second functional, once it is predicted to gain under 4 meV more in the first or 8 meV in the second, and that gain is counted. One that runs out of steps may have up to 50 meV left. The size correction (after Kumagai and Oba) uses a static permittivity taken as 20 to over 200 by axis. In our DFT code's perturbation theory with r²SCAN a polar vibration is imaginary, at 97i cm⁻¹, so the crystal has no static permittivity of its own, and that vibration is taken as real and very soft.", "VASP then ran HSE06 on three of the defect's structures and on the perfect cell, with the atoms held. Those are the states that were stable in r²SCAN or might become so, and the hybrid hasn't tested any other charge. The valence-band top is the perfect cell's highest level, moved by r²SCAN's step from its k-point to the true top, and the gap of 0.6 eV is HSE06's by our DFT code. These values leave out spin–orbit coupling, which narrows the ground state's gap by 0.02 eV.", "As the Fermi level rises through the gap, the defect's charge goes from +1 to 0. (+1/0) is shallow: no deeper state of its electron was found, and a hydrogen-like model with a calculated band mass of 0.22 free-electron masses binds it by under 0.01 eV. No negative state was found to be stable in the gap (though the crossing (+1/−1) lies only 0.10 eV inside the conduction band).", "Counting from the valence-band top, the study from r²SCAN+rVV10's energies, in the same gap, has (+1/−1) at 0.56 eV.", "At a charge of +1, it has 1 S at 1.36 Å.", "The remaining notes are on the crystal's structure and ground state.", "The crystal lies 23 meV per atom above another structure of this formula, a measured one (COD 8104281) in space group Pnma.", "In r²SCAN+rVV10, a gap as narrow as this crystal's is often half the real one, or less."]}, "run_times": {"this_property": ["Our DFT code, r²SCAN single point, 2 runs (4 atoms): 4 s (120 k-points) and 5 s (400 k-points) on 4 vCPUs.", "Our DFT code, r²SCAN single point with band energies, 5 runs (4 atoms): from 3 s (240 k-points, bands at 10 k-points) to 15 s (240 k-points, bands at 239 k-points) on 4 vCPUs, summing to 32 s.", "Our DFT code, HSE06 single point with band energies (4 atoms, 300 k-points, bands at 5 k-points): 73 s on 16 vCPUs (AMD EPYC).", "Our DFT code, r²SCAN DFPT Γ-point phonons, permittivity and Born charges with their ground state (4 atoms, 240 k-points, 750-point k-mesh for the density and further k-points of its own for the field's response): 39 s on 16 vCPUs (AMD EPYC).", "pydefect, finite-size charge corrections, 14 runs: 2 to 3 s each on 4 vCPUs, summing to 33 s.", "Its runs, timed or not, include those on the perfect crystal, and the semilocal search for the defect's structures."]}}